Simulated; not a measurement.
{"material": "amorphous Ga₀.₉Hf₀.₁O₁.₅₅ on InP", "family": "amorphous insulators on silicon, germanium and other cubic channels", "design": {"channel": "InP", "host": "Ga", "guest": "Hf", "share": 0.1, "nitrogen": 0}, "what": "one periodic stack of amorphous Ga₀.₉Hf₀.₁O₁.₅₅ and InP(001), with two interfaces", "formula": "Ga58Hf6In48O111P40", "method": "A stack is periodic, with two abrupt interfaces on InP(001), and has no native oxide, interlayer, hydrogen or fixed charge. Both of the channel's faces end in In. The insulator has just enough extra anions to take the electrons of the faces' cut bonds. The insulator was melted and quenched between the faces by the learned potential PET-MAD, with every mass set to 25 u, under restraints that keep the channel whole, its back bonds free of anions, the anions apart and the film unpolarised. Then r²SCAN relaxed it for up to about eight steps at one k-point, with the channel's inner planes held, and lined up the two sides by the potentials at their atoms. The insulator's edges are medians over 6 cells of the glass alone, which PET-MAD quenched and r²SCAN relaxed. They are from PBE0 with 1/ε∞ of exact exchange, in one snapshot of PET-MAD's zero-point and 300 K vibrations. The channel's edges are HSE06's at r²SCAN's lattice, with the valence edge raised as spin–orbit coupling raises r²SCAN's. The code is our DFT code, but for the channel's lattice and spin–orbit shift and the glass's ε∞, which are VASP's.", "check_against_measurements": {"summary": "This method failed its check, against internal photoemission from one group on 12 channels and photoemission from seven groups on silicon. Between channels, a change in the insulator's conduction edge over the channel's valence edge was 0.68 eV off (root mean square), where 0.5 was allowed and predicting no change gives 0.70. A change of insulator was 0.69 eV off for electrons, against 0.64, and 0.87 for holes, against 0.92. Without silica, both were about twice as far off as predicting no change. Against internal photoemission, the conduction edges of insulators other than silica lay 0.5 eV too low on silicon, on average, and 0.5 eV too high on germanium. Barriers for holes were 0.7 eV too high on average, and Al₂O₃'s and HfO₂'s on silicon 0.9 to 2.3 eV too high. Nine of the alloy channels weren't compared, SiGe among them. The channel's gap, which the barrier for electrons subtracts, is unchecked, as are the density, the permittivity and the bonds.", "properties": {}}, "caveats": ["The potential feels no long-range field, and it sets where the ions near the interface end up, and so the interface's dipole. Melting eight pairs again in r²SCAN moved their mean barriers by up to 0.7 eV, and the standard errors leave that out.", "A stack has a gap if r²SCAN gives it over 0.3 eV at its one k-point. The others are averaged in, and the mean is unsound if they are the majority.", "By our own rule, a cell is partly crystallised if its cations' strongest Bragg peak is over half a perfect crystal's. Glassy ones have 0.15 to 0.4 of it, and some lie between.", "The hybrid's gaps of these glasses can miss those of real films by about 2 eV either way. Silica's is 9.9 eV against a measured 8.9 (Afanas'ev and Stesmans, 2000)."], "this_stack": {"electron_barrier_ev": 1.03, "hole_barrier_ev": 2.513, "r2scan_gap_at_one_k_point_ev": 1.272}, "mean_of_all_stacks": {"electron_barrier_ev": 0.848, "hole_barrier_ev": 2.694, "percent_with_a_gap": 100.0}, "partly_crystallised": false, "strongest_bragg_peak_of_the_cations": 0.181, "mean_atom_of_the_channel_faces": {"bonds_to_insulator_anions": 2.375, "bonds_to_insulator_cations": 0.5, "bonds_along_the_face": 0.0, "share_with_under_four_bonds": 0.0}, "largest_force_left_ev_angstrom": 0.081, "quench_ps": 15.0, "structure_from_learned_potential": {"lattice_angstrom": [[11.81, 0.0, 0.0], [0.0, 11.81, 0.0], [0.0, 0.0, 32.89]], "sites_fractional": [["In", 0.0134, 0.0175, 0.4546], ["In", 0.2352, 0.2546, 0.448], ["In", 0.0198, 0.503, 0.4422], ["In", 0.266, 0.7466, 0.4492], ["In", 0.5156, 0.0598, 0.4628], ["In", 0.7688, 0.2587, 0.4547], ["In", 0.5127, 0.5062, 0.4646], ["In", 0.7509, 0.7463, 0.4398], ["P", 0.1365, 0.3772, 0.3968], ["P", 0.3813, 0.1339, 0.4088], ["P", 0.1304, 0.8795, 0.4082], ["P", 0.3918, 0.6222, 0.405], ["P", 0.6262, 0.3788, 0.4122], ["P", 0.8834, 0.1286, 0.4051], ["P", 0.6183, 0.8906, 0.4068], ["P", 0.8859, 0.6275, 0.401], ["In", 0.0005, 0.2493, 0.3583], ["In", 0.2538, 0.0027, 0.3613], ["In", 0.0088, 0.76, 0.3588], ["In", 0.2636, 0.5117, 0.3583], ["In", 0.5059, 0.2577, 0.3617], ["In", 0.7524, 0.0039, 0.3615], ["In", 0.5063, 0.7558, 0.3607], ["In", 0.7478, 0.4984, 0.3613], ["P", 0.125, 0.125, 0.3142], ["P", 0.375, 0.375, 0.3142], ["P", 0.125, 0.625, 0.3142], ["P", 0.375, 0.875, 0.3142], ["P", 0.625, 0.125, 0.3142], ["P", 0.875, 0.375, 0.3142], ["P", 0.625, 0.625, 0.3142], ["P", 0.875, 0.875, 0.3142], ["In", 0.0, 0.0, 0.2693], ["In", 0.25, 0.25, 0.2693], ["In", 0.0, 0.5, 0.2693], ["In", 0.25, 0.75, 0.2693], ["In", 0.5, 0.0, 0.2693], ["In", 0.75, 0.25, 0.2693], ["In", 0.5, 0.5, 0.2693], ["In", 0.75, 0.75, 0.2693], ["P", 0.125, 0.375, 0.2244], ["P", 0.375, 0.125, 0.2244], ["P", 0.125, 0.875, 0.2244], ["P", 0.375, 0.625, 0.2244], ["P", 0.625, 0.375, 0.2244], ["P", 0.875, 0.125, 0.2244], ["P", 0.625, 0.875, 0.2244], ["P", 0.875, 0.625, 0.2244], ["In", 0.0, 0.25, 0.1795], ["In", 0.25, 0.0, 0.1795], ["In", 0.0, 0.75, 0.1795], ["In", 0.25, 0.5, 0.1795], ["In", 0.5, 0.25, 0.1795], ["In", 0.75, 0.0, 0.1795], ["In", 0.5, 0.75, 0.1795], ["In", 0.75, 0.5, 0.1795], ["P", 0.125, 0.125, 0.1346], ["P", 0.375, 0.375, 0.1346], ["P", 0.125, 0.625, 0.1346], ["P", 0.375, 0.875, 0.1346], ["P", 0.625, 0.125, 0.1346], ["P", 0.875, 0.375, 0.1346], ["P", 0.625, 0.625, 0.1346], ["P", 0.875, 0.875, 0.1346], ["In", 1.0, 0.9985, 0.0895], ["In", 0.241, 0.2559, 0.0898], ["In", 0.9895, 0.5083, 0.0903], ["In", 0.2514, 0.75, 0.0891], ["In", 0.4999, 0.9976, 0.088], ["In", 0.7492, 0.2505, 0.0911], ["In", 0.4949, 0.5059, 0.0901], ["In", 0.7458, 0.7543, 0.0894], ["P", 0.0963, 0.3671, 0.0468], ["P", 0.3709, 0.1302, 0.0453], ["P", 0.1209, 0.869, 0.0445], ["P", 0.3735, 0.6254, 0.042], ["P", 0.6324, 0.3862, 0.0491], ["P", 0.8606, 0.1146, 0.0476], ["P", 0.6169, 0.8641, 0.0409], ["P", 0.8741, 0.6401, 0.0431], ["In", 0.9749, 0.2283, 0.9981], ["In", 0.2351, 0.0095, 0.0051], ["In", 0.9925, 0.7648, 0.992], ["In", 0.2109, 0.5186, 0.0114], ["In", 0.5061, 0.259, 0.0088], ["In", 0.7407, 0.9945, 0.9989], ["In", 0.5171, 0.7274, 0.9895], ["In", 0.7533, 0.5082, 0.001], ["O", 0.2787, 0.2768, 0.5137], ["O", 0.7274, 0.1064, 0.6533], ["O", 0.9725, 0.7926, 0.6678], ["O", 0.7515, 0.0285, 0.5646], ["O", 0.2234, 0.1686, 0.8293], ["Ga", 0.2986, 0.7352, 0.8331], ["O", 0.6804, 0.3779, 0.9408], ["O", 0.3332, 0.6397, 0.5884], ["O", 0.908, 0.519, 0.6445], ["Ga", 0.2952, 0.334, 0.9374], ["O", 0.7995, 0.2793, 0.5206], ["Ga", 0.1752, 0.6775, 0.6012], ["O", 0.0977, 0.3192, 0.7264], ["O", 0.4782, 0.4047, 0.827], ["Ga", 0.2261, 0.5336, 0.7789], ["O", 0.1631, 0.6363, 0.5458], ["O", 0.004, 0.0506, 0.9051], ["O", 0.2153, 0.428, 0.5799], ["Ga", 0.8953, 0.7913, 0.7167], ["Ga", 0.0751, 0.7102, 0.5077], ["Ga", 0.4518, 0.0098, 0.5536], ["Ga", 0.3806, 0.4826, 0.8592], ["O", 0.6072, 0.7527, 0.9121], ["O", 0.4322, 0.3709, 0.9628], ["Ga", 0.783, 0.2533, 0.638], ["Ga", 0.0219, 0.3162, 0.5907], ["O", 0.673, 0.5299, 0.7217], ["Ga", 0.5257, 0.22, 0.6196], ["O", 0.2608, 0.7261, 0.8976], ["O", 0.3668, 0.4954, 0.499], ["Ga", 0.139, 0.1066, 0.9289], ["O", 0.1132, 0.1292, 0.9845], ["Ga", 0.7982, 0.4478, 0.9105], ["O", 0.6111, 0.661, 0.466], ["Ga", 0.2848, 0.3505, 0.6202], ["Ga", 0.5465, 0.4647, 0.939], ["O", 0.2971, 0.0253, 0.5433], ["O", 0.3882, 0.4644, 0.6495], ["O", 0.6834, 0.1027, 0.4716], ["O", 0.2163, 0.9642, 0.9429], ["O", 0.8986, 0.0347, 0.5041], ["O", 0.8717, 0.5351, 0.8136], ["Ga", 0.2989, 0.84, 0.9306], ["Ga", 0.9456, 0.568, 0.7638], ["Ga", 0.1352, 0.2411, 0.6815], ["Ga", 0.0118, 0.6364, 0.6606], ["O", 0.6179, 0.9641, 0.8556], ["O", 0.7326, 0.3823, 0.6664], ["O", 0.89, 0.9657, 0.7174], ["O", 0.3736, 0.9531, 0.8157], ["O", 0.9622, 0.1785, 0.7706], ["Ga", 0.5178, 0.8095, 0.6277], ["O", 0.1442, 0.8492, 0.5041], ["Hf", 0.6117, 0.6723, 0.754], ["O", 0.4003, 0.8411, 0.9698], ["O", 0.9661, 0.7477, 0.7669], ["Ga", 0.7012, 0.9205, 0.7536], ["O", 0.8199, 0.8949, 0.8809], ["Ga", 0.5568, 0.7825, 0.496], ["O", 0.2514, 0.8764, 0.7123], ["Ga", 0.5731, 0.2767, 0.8389], ["O", 0.7446, 0.8383, 0.5], ["O", 0.6004, 0.5756, 0.9749], ["Ga", 0.9424, 0.0238, 0.7664], ["Ga", 0.3994, 0.7324, 0.551], ["Ga", 0.7382, 0.9996, 0.508], ["O", 0.096, 0.0469, 0.5608], ["O", 0.6857, 0.0074, 0.9376], ["O", 0.4346, 0.8611, 0.5823], ["O", 0.8093, 0.9841, 0.7932], ["O", 0.3882, 0.7712, 0.4972], ["O", 0.1428, 0.1232, 0.4748], ["O", 0.0939, 0.6196, 0.9782], ["O", 0.2737, 0.5444, 0.7254], ["O", 0.0847, 0.9562, 0.7714], ["O", 0.6226, 0.609, 0.8122], ["O", 0.9044, 0.2128, 0.6835], ["O", 0.891, 0.4887, 0.9543], ["Ga", 0.6206, 0.3707, 0.7076], ["Ga", 0.5105, 0.8881, 0.8229], ["O", 0.1726, 0.6474, 0.6593], ["O", 0.8799, 0.8979, 0.9728], ["Ga", 0.8489, 0.7792, 0.5376], ["O", 0.2698, 0.3717, 0.7798], ["O", 0.7082, 0.2511, 0.7333], ["O", 0.4676, 0.1973, 0.8014], ["O", 0.2742, 0.1895, 0.9189], ["Ga", 0.6521, 0.6205, 0.5763], ["O", 0.4036, 0.7407, 0.6602], ["O", 0.4045, 0.2807, 0.5913], ["Ga", 0.1013, 0.8006, 0.7845], ["O", 0.6612, 0.2693, 0.5976], ["O", 0.2989, 0.5769, 0.8274], ["Ga", 0.5782, 0.6527, 0.8691], ["Ga", 0.6689, 0.0118, 0.6119], ["O", 0.6338, 0.1638, 0.9851], ["Ga", 0.8842, 0.5591, 0.5888], ["O", 0.4752, 0.3937, 0.7328], ["Ga", 0.1797, 0.15, 0.5288], ["O", 0.6457, 0.8806, 0.6381], ["Hf", 0.9281, 0.0737, 0.5653], ["O", 0.0327, 0.2336, 0.5413], ["O", 0.1574, 0.8379, 0.5995], ["Ga", 0.0473, 0.5094, 0.941], ["Hf", 0.2176, 0.4843, 0.5238], ["O", 0.2821, 0.3897, 0.8843], ["O", 0.0918, 0.4122, 0.4939], ["O", 0.9366, 0.8831, 0.5635], ["O", 0.457, 0.6925, 0.7379], ["Hf", 0.6894, 0.1848, 0.9284], ["O", 0.7096, 0.5427, 0.8796], ["O", 0.2865, 0.2947, 0.6762], ["O", 0.2524, 0.1251, 0.7556], ["Ga", 0.9473, 0.3533, 0.5134], ["Ga", 0.1033, 0.7127, 0.8871], ["O", 0.0743, 0.2506, 0.9069], ["O", 0.9151, 0.6208, 0.711], ["O", 0.8592, 0.2226, 0.9474], ["O", 0.1283, 0.2782, 0.6274], ["Ga", 0.9281, 0.2118, 0.895], ["O", 0.6975, 0.341, 0.8174], ["O", 0.5686, 0.6492, 0.6226], ["O", 0.0212, 0.7895, 0.9251], ["O", 0.5689, 0.2258, 0.8901], ["O", 0.6063, 0.02, 0.7323], ["Ga", 0.6418, 0.1349, 0.7008], ["Hf", 0.1338, 0.2522, 0.7787], ["Ga", 0.7244, 0.4891, 0.8252], ["O", 0.8966, 0.3725, 0.8772], ["O", 0.9267, 0.6799, 0.5062], ["Ga", 0.4229, 0.6023, 0.6318], ["O", 0.5221, 0.0687, 0.6022], ["O", 0.1003, 0.0872, 0.6913], ["O", 0.4798, 0.5453, 0.8966], ["O", 0.1406, 0.7854, 0.839], ["O", 0.1451, 0.6223, 0.4675], ["O", 0.0821, 0.3364, 0.8296], ["O", 0.7324, 0.4888, 0.5714], ["Ga", 0.7701, 0.0117, 0.846], ["Ga", 0.8176, 0.4969, 0.692], ["Ga", 0.1866, 0.0042, 0.7281], ["O", 0.0075, 0.6717, 0.6026], ["Ga", 0.8694, 0.2712, 0.7348], ["O", 0.7422, 0.7807, 0.7301], ["Hf", 0.3052, 0.7205, 0.7105], ["O", 0.1778, 0.4234, 0.9577], ["Ga", 0.4305, 0.2833, 0.533], ["Ga", 0.4209, 0.3365, 0.7808], ["O", 0.9473, 0.9998, 0.6252], ["Ga", 0.1828, 0.9195, 0.5523], ["Ga", 0.6871, 0.3495, 0.5499], ["O", 0.4819, 0.1412, 0.5204], ["Ga", 0.9444, 0.062, 0.6749], ["O", 0.9619, 0.4404, 0.5639], ["O", 0.5493, 0.9369, 0.5106], ["Ga", 0.9328, 0.9194, 0.9194], ["O", 0.2366, 0.7225, 0.7733], ["O", 0.897, 0.2212, 0.6018], ["O", 0.8849, 0.4247, 0.7381], ["O", 0.5537, 0.3761, 0.5208], ["Ga", 0.9971, 0.8465, 0.614], ["O", 0.0521, 0.5605, 0.8867], ["O", 0.5503, 0.6872, 0.5424], ["O", 0.8911, 0.3923, 0.4629], ["O", 0.0761, 0.5366, 0.7926], ["Ga", 0.6699, 0.8872, 0.903], ["Ga", 0.9948, 0.4641, 0.8418], ["O", 0.791, 0.6924, 0.5798], ["Ga", 0.343, 0.0968, 0.8029], ["O", 0.5439, 0.2399, 0.6755], ["Ga", 0.1879, 0.2707, 0.8686], ["Ga", 0.3441, 0.4213, 0.7016], ["O", 0.7955, 0.1437, 0.8741], ["O", 0.4528, 0.7546, 0.8465], ["O", 0.6063, 0.8304, 0.7852]]}, "structure_after_r2scan": {"lattice_angstrom": [[11.81, 0.0, 0.0], [0.0, 11.81, 0.0], [0.0, 0.0, 32.89]], "sites_fractional": [["In", 0.0088, 0.0221, 0.4516], ["In", 0.236, 0.2531, 0.4479], ["In", 0.0198, 0.4974, 0.4417], ["In", 0.2604, 0.7501, 0.4505], ["In", 0.5194, 0.0495, 0.4602], ["In", 0.7648, 0.2575, 0.4555], ["In", 0.5002, 0.516, 0.4556], ["In", 0.7546, 0.7448, 0.4378], ["P", 0.1383, 0.3745, 0.3962], ["P", 0.3816, 0.1316, 0.4084], ["P", 0.1274, 0.8813, 0.4077], ["P", 0.3832, 0.6309, 0.4025], ["P", 0.6238, 0.3776, 0.4118], ["P", 0.8795, 0.1339, 0.4041], ["P", 0.622, 0.8907, 0.4053], ["P", 0.8867, 0.6233, 0.3999], ["In", 0.0013, 0.2501, 0.3578], ["In", 0.2534, 0.0029, 0.3614], ["In", 0.0084, 0.7588, 0.3589], ["In", 0.2613, 0.5104, 0.3576], ["In", 0.5051, 0.2558, 0.3615], ["In", 0.7541, 0.0052, 0.3605], ["In", 0.5077, 0.7576, 0.3599], ["In", 0.7464, 0.4967, 0.3612], ["P", 0.125, 0.125, 0.3142], ["P", 0.375, 0.375, 0.3142], ["P", 0.125, 0.625, 0.3142], ["P", 0.375, 0.875, 0.3142], ["P", 0.625, 0.125, 0.3142], ["P", 0.875, 0.375, 0.3142], ["P", 0.625, 0.625, 0.3142], ["P", 0.875, 0.875, 0.3142], ["In", 0.0, 0.0, 0.2693], ["In", 0.25, 0.25, 0.2693], ["In", 0.0, 0.5, 0.2693], ["In", 0.25, 0.75, 0.2693], ["In", 0.5, 0.0, 0.2693], ["In", 0.75, 0.25, 0.2693], ["In", 0.5, 0.5, 0.2693], ["In", 0.75, 0.75, 0.2693], ["P", 0.125, 0.375, 0.2244], ["P", 0.375, 0.125, 0.2244], ["P", 0.125, 0.875, 0.2244], ["P", 0.375, 0.625, 0.2244], ["P", 0.625, 0.375, 0.2244], ["P", 0.875, 0.125, 0.2244], ["P", 0.625, 0.875, 0.2244], ["P", 0.875, 0.625, 0.2244], ["In", 0.0, 0.25, 0.1795], ["In", 0.25, 0.0, 0.1795], ["In", 0.0, 0.75, 0.1795], ["In", 0.25, 0.5, 0.1795], ["In", 0.5, 0.25, 0.1795], ["In", 0.75, 0.0, 0.1795], ["In", 0.5, 0.75, 0.1795], ["In", 0.75, 0.5, 0.1795], ["P", 0.125, 0.125, 0.1346], ["P", 0.375, 0.375, 0.1346], ["P", 0.125, 0.625, 0.1346], ["P", 0.375, 0.875, 0.1346], ["P", 0.625, 0.125, 0.1346], ["P", 0.875, 0.375, 0.1346], ["P", 0.625, 0.625, 0.1346], ["P", 0.875, 0.875, 0.1346], ["In", 0.0004, 0.9973, 0.0894], ["In", 0.2425, 0.2545, 0.0898], ["In", 0.9918, 0.5057, 0.09], ["In", 0.2528, 0.7479, 0.0895], ["In", 0.5017, 0.9958, 0.0882], ["In", 0.7522, 0.2471, 0.0911], ["In", 0.4989, 0.5012, 0.0903], ["In", 0.7483, 0.7521, 0.0894], ["P", 0.0963, 0.3631, 0.0456], ["P", 0.3726, 0.1287, 0.0449], ["P", 0.1209, 0.8648, 0.0442], ["P", 0.3729, 0.6188, 0.0422], ["P", 0.6354, 0.3816, 0.0478], ["P", 0.8608, 0.1106, 0.0461], ["P", 0.6186, 0.8609, 0.0407], ["P", 0.8768, 0.6379, 0.0421], ["In", 0.9751, 0.2253, 0.9968], ["In", 0.233, 0.0093, 0.0063], ["In", 0.9959, 0.7598, 0.9909], ["In", 0.2114, 0.5132, 0.0102], ["In", 0.5102, 0.253, 0.0074], ["In", 0.7427, 0.9882, 0.9972], ["In", 0.5177, 0.7167, 0.9935], ["In", 0.7566, 0.5048, 0.0006], ["O", 0.2825, 0.2665, 0.5136], ["O", 0.7325, 0.0878, 0.6525], ["O", 0.9753, 0.7775, 0.6668], ["O", 0.7557, 0.0154, 0.5636], ["O", 0.2289, 0.1566, 0.8293], ["Ga", 0.3077, 0.7201, 0.8422], ["O", 0.6814, 0.3673, 0.9385], ["O", 0.3351, 0.6216, 0.5842], ["O", 0.9102, 0.5056, 0.6435], ["Ga", 0.2985, 0.3273, 0.9361], ["O", 0.8021, 0.2697, 0.52], ["Ga", 0.1774, 0.6611, 0.5988], ["O", 0.1012, 0.3004, 0.7251], ["O", 0.4822, 0.391, 0.8252], ["Ga", 0.2293, 0.5285, 0.7759], ["O", 0.1586, 0.6135, 0.5444], ["O", 0.0109, 0.0426, 0.9026], ["O", 0.2175, 0.4095, 0.5797], ["Ga", 0.8989, 0.775, 0.7162], ["Ga", 0.077, 0.6945, 0.5068], ["Ga", 0.4561, 0.997, 0.5516], ["Ga", 0.3862, 0.4708, 0.8569], ["O", 0.6269, 0.7388, 0.9079], ["O", 0.436, 0.3632, 0.9608], ["Ga", 0.7888, 0.2351, 0.6378], ["Ga", 0.0273, 0.3024, 0.59], ["O", 0.6789, 0.5151, 0.7204], ["Ga", 0.5298, 0.203, 0.6193], ["O", 0.2608, 0.7179, 0.8995], ["O", 0.3669, 0.4825, 0.4944], ["Ga", 0.1419, 0.1001, 0.9285], ["O", 0.1128, 0.1247, 0.9834], ["Ga", 0.8023, 0.4356, 0.9098], ["O", 0.6106, 0.6607, 0.4603], ["Ga", 0.2884, 0.3304, 0.6194], ["Ga", 0.55, 0.4576, 0.9382], ["O", 0.3013, 0.0131, 0.5415], ["O", 0.3912, 0.4468, 0.6465], ["O", 0.6864, 0.0948, 0.4699], ["O", 0.2196, 0.9575, 0.9439], ["O", 0.8999, 0.0261, 0.5027], ["O", 0.8748, 0.5189, 0.812], ["Ga", 0.3011, 0.8333, 0.9327], ["Ga", 0.9493, 0.5522, 0.7631], ["Ga", 0.1419, 0.2219, 0.6808], ["Ga", 0.0154, 0.6218, 0.6595], ["O", 0.6243, 0.9538, 0.8533], ["O", 0.7389, 0.3647, 0.6659], ["O", 0.8971, 0.949, 0.7163], ["O", 0.3786, 0.9401, 0.8157], ["O", 0.9699, 0.1607, 0.7696], ["Ga", 0.5194, 0.7934, 0.6254], ["O", 0.1591, 0.8273, 0.5044], ["Hf", 0.6143, 0.6571, 0.7522], ["O", 0.4178, 0.8309, 0.9647], ["O", 0.9639, 0.7326, 0.7674], ["Ga", 0.7044, 0.9035, 0.7533], ["O", 0.8286, 0.8877, 0.8783], ["Ga", 0.5623, 0.7738, 0.4949], ["O", 0.266, 0.8643, 0.7107], ["Ga", 0.5767, 0.2621, 0.8367], ["O", 0.7472, 0.8298, 0.4984], ["O", 0.6042, 0.5693, 0.9734], ["Ga", 0.949, 0.0064, 0.7656], ["Ga", 0.4053, 0.7171, 0.5486], ["Ga", 0.7395, 0.9919, 0.5069], ["O", 0.0986, 0.0308, 0.5571], ["O", 0.6921, 0.9979, 0.9352], ["O", 0.4387, 0.8461, 0.5795], ["O", 0.8129, 0.9705, 0.7913], ["O", 0.3948, 0.7578, 0.495], ["O", 0.1451, 0.1178, 0.4726], ["O", 0.0972, 0.6149, 0.9758], ["O", 0.2828, 0.5251, 0.7223], ["O", 0.0902, 0.936, 0.7698], ["O", 0.6259, 0.593, 0.8102], ["O", 0.91, 0.1943, 0.6827], ["O", 0.8945, 0.4794, 0.9532], ["Ga", 0.6282, 0.3526, 0.7075], ["Ga", 0.5155, 0.8754, 0.8226], ["O", 0.176, 0.632, 0.657], ["O", 0.8844, 0.8929, 0.9711], ["Ga", 0.8507, 0.7682, 0.5358], ["O", 0.2732, 0.3609, 0.7789], ["O", 0.716, 0.2321, 0.7321], ["O", 0.4713, 0.1838, 0.7991], ["O", 0.2775, 0.1819, 0.9181], ["Ga", 0.6558, 0.6052, 0.5741], ["O", 0.4033, 0.7241, 0.6558], ["O", 0.4067, 0.259, 0.591], ["Ga", 0.1035, 0.7804, 0.7828], ["O", 0.6662, 0.2518, 0.5982], ["O", 0.3073, 0.5698, 0.8249], ["Ga", 0.5892, 0.6381, 0.8676], ["Ga", 0.6731, 0.9961, 0.6108], ["O", 0.633, 0.1531, 0.9827], ["Ga", 0.8861, 0.5444, 0.5881], ["O", 0.4821, 0.3764, 0.7311], ["Ga", 0.1837, 0.1371, 0.5271], ["O", 0.6494, 0.8617, 0.6347], ["Hf", 0.9323, 0.0602, 0.5641], ["O", 0.0368, 0.2213, 0.5402], ["O", 0.1603, 0.8214, 0.5977], ["Ga", 0.0502, 0.5011, 0.9402], ["Hf", 0.2238, 0.4653, 0.5235], ["O", 0.2858, 0.3811, 0.8826], ["O", 0.0969, 0.4006, 0.4923], ["O", 0.9407, 0.8693, 0.5618], ["O", 0.4615, 0.6764, 0.7342], ["Hf", 0.6924, 0.1752, 0.9268], ["O", 0.7152, 0.5276, 0.8773], ["O", 0.2927, 0.2757, 0.6753], ["O", 0.2559, 0.1099, 0.7557], ["Ga", 0.9512, 0.3425, 0.5129], ["Ga", 0.1029, 0.702, 0.8861], ["O", 0.0774, 0.2438, 0.9064], ["O", 0.9216, 0.6053, 0.7102], ["O", 0.8616, 0.2132, 0.9453], ["O", 0.1322, 0.2591, 0.6268], ["Ga", 0.9323, 0.2023, 0.8934], ["O", 0.6996, 0.3264, 0.8139], ["O", 0.5688, 0.6333, 0.6192], ["O", 0.0244, 0.7834, 0.9228], ["O", 0.5727, 0.2104, 0.8875], ["O", 0.61, 0.0, 0.73], ["Ga", 0.6476, 0.1173, 0.7001], ["Hf", 0.1408, 0.2397, 0.7781], ["Ga", 0.728, 0.4732, 0.8234], ["O", 0.8992, 0.3613, 0.8757], ["O", 0.9278, 0.6734, 0.5023], ["Ga", 0.4234, 0.585, 0.6285], ["O", 0.5272, 0.053, 0.6003], ["O", 0.1082, 0.0677, 0.69], ["O", 0.4854, 0.5342, 0.8943], ["O", 0.1513, 0.764, 0.8366], ["O", 0.1435, 0.6174, 0.4636], ["O", 0.0841, 0.3208, 0.829], ["O", 0.737, 0.4738, 0.5718], ["Ga", 0.7754, 0.0035, 0.8441], ["Ga", 0.8224, 0.4809, 0.6912], ["Ga", 0.1947, 0.9871, 0.7278], ["O", 0.0092, 0.6581, 0.6015], ["Ga", 0.8779, 0.2539, 0.7342], ["O", 0.7449, 0.7652, 0.7285], ["Hf", 0.3071, 0.7039, 0.7071], ["O", 0.1822, 0.4179, 0.9561], ["Ga", 0.4355, 0.268, 0.5329], ["Ga", 0.4235, 0.3239, 0.7793], ["O", 0.9543, 0.9853, 0.6239], ["Ga", 0.1899, 0.906, 0.5516], ["Ga", 0.6893, 0.3345, 0.551], ["O", 0.4827, 0.1274, 0.5178], ["Ga", 0.9521, 0.0444, 0.6742], ["O", 0.9665, 0.4271, 0.5633], ["O", 0.5537, 0.9272, 0.5089], ["Ga", 0.9368, 0.9139, 0.9181], ["O", 0.2195, 0.6937, 0.7629], ["O", 0.9014, 0.2075, 0.6005], ["O", 0.891, 0.4079, 0.7365], ["O", 0.5558, 0.3616, 0.524], ["Ga", 0.0003, 0.8314, 0.6127], ["O", 0.0547, 0.5501, 0.8853], ["O", 0.5564, 0.6716, 0.5391], ["O", 0.8931, 0.3863, 0.4629], ["O", 0.0797, 0.518, 0.7915], ["Ga", 0.6788, 0.8771, 0.9008], ["Ga", 0.999, 0.4506, 0.8406], ["O", 0.7942, 0.6778, 0.5768], ["Ga", 0.3472, 0.0837, 0.8031], ["O", 0.5495, 0.2219, 0.675], ["Ga", 0.1921, 0.2601, 0.8681], ["Ga", 0.3526, 0.4036, 0.6992], ["O", 0.8003, 0.1354, 0.8717], ["O", 0.4611, 0.7431, 0.8475], ["O", 0.6072, 0.8144, 0.784]]}, "definitions": "The barrier for holes is the channel's valence edge less the insulator's, and that for electrons is the insulator's conduction edge less the channel's. By our own rule, the glass's valence edge passes over one filled level for every 20 anions, which in oxides usually puts it 0.2 to 0.7 eV under the highest, and with nitrogen can put it further. Its conduction edge passes over up to as many empty levels that are spread over fewer than ten atoms.", "run_times": ["r²SCAN and HSE06 on the channel's crystal in our DFT code (8 atoms): 28 s on 16 vCPUs (AMD EPYC).", "melt, quench and vibrations of the glass with PET-MAD, 6 runs (120 atoms): 2,593 to 2,874 s each on 4 vCPUs (AMD EPYC).", "r²SCAN relaxation of the glass in our DFT code, 6 runs (120 atoms): 208 to 909 s each on 16 vCPUs (AMD EPYC, Intel Xeon).", "levels of the glass in our DFT code, once with HSE06 and twice with dielectric-dependent PBE0, 6 runs (120 atoms): 415 to 1,217 s each on 16 vCPUs (AMD EPYC, Intel Xeon).", "melt and quench of the insulator on the channel with PET-MAD, 10 runs (263 atoms): 613 to 1,457 s each on 16 vCPUs (AMD EPYC, Intel Xeon).", "r²SCAN relaxation of the stack in our DFT code, 10 runs (263 atoms): 248 to 883 s each on 16 vCPUs (AMD EPYC, Intel Xeon)."]}